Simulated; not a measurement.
{"formula": "ScNiSb", "space_group": "F-43m", "property": "point defect", "of": {"defect": "O on Sb's site"}, "method": {"name": "HSE06 supercell at one k-point, with the atoms held where r²SCAN left them after a search in PBEsol, and corrected for its size", "program": "VASP 6.6.1, with our DFT code for the band gap and the permittivities, our DFT code for the step to the valence-band top, and pydefect 0.10.1 for the correction", "known_error": "Twenty donors' levels were 0.13 eV from measured ones on average, but the eight deeper than 0.1 eV were 0.3 off and the worst 1.2. Any check of this hybrid's levels against measurement, here or in the notes, used r²SCAN's step from the supercell's highest filled level to the valence-band top. None was repeated with the hybrid's own step, which is used here. That step is calculated in our DFT code, and is taken to be the same in VASP."}, "notes": ["Charges from +1 to −1 were calculated, in a supercell of 48 atoms whose images lie 10.5 Å apart. There, at one mean-value k-point, away from Γ, VASP relaxed twelve defect structures with PBEsol, and then, with r²SCAN, the best at each charge that the defect held. A relaxation stops, often at its first step in the second functional, once it is predicted to gain under 4 meV more in the first or 8 meV in the second, and that gain is counted. One that runs out of steps may have up to 50 meV left. The size correction (after Kumagai and Oba) uses a static permittivity of 21.", "Only the nearest neighbours are listed, so longer bonds may be left out."], "caution": "The crystal's structure or ground state is in some doubt; see the notes after the results.", "values": {"host_band_gap_eV": 0.39, "stable_charges": [0, -1], "transition_levels": [{"charges": "0/-1", "above_valence_band_eV": 0.19, "below_conduction_band_eV": 0.2}]}, "structure": {"cell": {"a": 6.077}, "sites": [["Sc", "4a", 0, 0, 0], ["Ni", "4c", 0.25, 0.25, 0.25], ["Sb", "4b", 0.5, 0.5, 0.5]], "relaxed_in": "r²SCAN", "starting_structure": "a calculated one from the Materials Project"}, "ground_state": {"method": "r²SCAN", "program": "our DFT code", "energy_above_hull_meV_per_atom": 0, "magnetic_order": "none"}, "notes_on_the_results": {"notes": ["VASP then ran HSE06 on three of the defect's structures and on the perfect cell, with the atoms held. Those are the states that were stable in r²SCAN or might become so, and the hybrid hasn't tested any other charge. The valence-band top is the perfect cell's highest level, moved by HSE06's own step from its k-point to the true top, and the gap of 0.4 eV is HSE06's by our DFT code. These values leave out spin–orbit coupling, which narrows the ground state's gap by 0.03 eV. The step from the perfect cell's highest filled level to the valence-band top is 0.60 eV, by two HSE06 runs in our DFT code on r²SCAN's structures: the perfect supercell at its one k-point, and the crystal's own cell on a k-mesh. Having only one k-point shifts that level, usually downwards through the exact exchange, and counting the step from it cancels that error.", "As the Fermi level rises through the gap, the defect's charge goes from 0 to −1. (0/−1) lies 0.19 eV above the valence-band top and 0.20 eV below the conduction-band bottom. No positive state was found to be stable in the gap (though the crossing (+1/0) lies only 0.14 eV inside the valence band).", "Counting from the valence-band top, the study from r²SCAN's energies, in the same gap, has (0/−1) at 0.14 eV.", "At a charge of 0, with one unpaired electron and 62% of the atoms' spin on four Sc, it has 3 Sc at 2.03 to 3.04 Å and 1 Ni at 2.04 Å, where Sb had 4 Ni at 2.63 Å and 6 Sc at 3.04 Å (of which 3 Sc are now 3.41 to 4.07 Å away and 3 Ni are now 3.07 to 3.95 Å away), and lies 1.3 Å off the site. At a charge of −1, it has 3 Sc at 1.98 to 2.14 Å and 1 Ni at 2.08 Å, where Sb had 4 Ni at 2.63 Å and 6 Sc at 3.04 Å (of which 3 Sc are now 3.52 to 4.14 Å away and 3 Ni are now 3.08 to 3.98 Å away), and lies 1.4 Å off the site, and one Sc atom has moved 1.2 Å towards the defect's site.", "At a charge of −1 the extra electrons spread widely from each of the search's usual starting structures that settled in PBEsol, whose conduction band lies too low. So four distorted starting structures were relaxed again at a k-point where that band lies 0.49 eV higher. The lowest structure that kept those electrons localised was relaxed in r²SCAN at the usual k-point, and kept them there too.", "The remaining notes are on the crystal's structure and ground state.", "Without spin–orbit coupling, a narrow gap in r²SCAN of a compound of Sb, Te, Hg or Tl can be too wide as well as too narrow."]}, "run_times": {"this_property": ["Our DFT code, r²SCAN single point (3 atoms, 6×6×6 k-mesh): 3 s on 4 vCPUs (Intel Xeon Platinum 8488C).", "Our DFT code, HSE06 single point with band energies (3 atoms, 7×7×7 k-mesh, bands at 2 k-points): 16 s on 16 vCPUs (AMD EPYC).", "Our DFT code, r²SCAN single point with band energies (3 atoms, 7×7×7 k-mesh, bands at 4 k-points): 9 s on 4 vCPUs (AMD EPYC).", "Our DFT code, r²SCAN DFPT Γ-point phonons, permittivity and Born charges with their ground state (3 atoms, 7×7×7 k-mesh, further k-points of its own for the field's response): 14 s on 4 vCPUs (AMD EPYC).", "pydefect, finite-size charge corrections, 15 runs: 2 to 3 s each on 4 vCPUs, summing to 32 s.", "Our DFT code, HSE06 single point of the perfect supercell for the step to the valence-band top (48 atoms, 1 k-point): 37 s on 16 vCPUs (Intel Xeon).", "Our DFT code, HSE06 single point with band edges for the step to the valence-band top (3 atoms, 392 k-points): 22 s on 16 vCPUs (Intel Xeon).", "Its runs, timed or not, include those on the perfect crystal, and the semilocal search for the defect's structures."]}}